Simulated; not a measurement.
{"property": "binding of a point defect to a dislocation", "host": "SiC", "host_structure": "4H", "dislocation": "basal 30° Shockley partial", "burgers_vector": "1/3⟨1-100⟩, 1.78 Å long", "line": "⟨11-20⟩", "glide_plane": "(0001)", "core": "C core", "form": "glide set, with its core atoms paired along the line", "defect": "B in place of C", "series": ["Substitutes for C, and its vacancy, at the basal 30° Shockley partial (C core) in 4H-SiC, by defect", "B in place of C at the dislocations of 4H-SiC, by dislocation"], "definition": "The defect's energy in the perfect crystal less that at its best place found at the core, each over the same cell without it, so that a positive value means attraction. The defect is defined by the atoms added and removed, and may take any shape. The main value has the Fermi level at the middle of each method's own gap, and on each side the charge that HSE06 makes stable there, among those found. The cores' own bands keep their filling.", "cell": "A periodic cell of 896 atoms, 12.3 Å long along the line, has two straight dislocations of opposite sign, joined by a ribbon of single Shockley stacking fault. Each lies 17 Å from the nearest other, and the cell was strained to cancel its mean stress, except along the line. The two cores are chemically unlike. One dislocation takes the defect.", "method": "Plane-wave PAW DFT in our DFT code, at 0 K, with no vibrations or spin–orbit coupling. Every run has a cutoff of 330 eV (the middle of its fade, and below the program's default for many elements) and Gaussian smearing of 0.01 eV. r²SCAN relaxed the structures, at its own lattice. The values in HSE06 and a dielectric-dependent r²SCAN hybrid (15.1% exact exchange, which is 1/ε∞ in r²SCAN) are single points on those. Each supercell's energy follows our DFT code's search for lower electronic states, magnetic ones included. The reference is a perfect supercell of 896 atoms with the same length along the line. Forces are under 0.02 eV/Å, at the k-point (¼, ¼, ¼). Charged cells have Kumagai and Oba's correction, with r²SCAN's static permittivity (a mean of 10.0), and the two cells are aligned by the potential at the atoms farthest from the cores. A charge counts only where our own test finds its carriers bound to the defect, and not spread through the cell or along a core. A carrier that only a hybrid's own relaxation would trap is missed.", "search": "At the core the learned potential PET-MAD made 62 relaxations, from unlike sites and from random leaps. At each charge of the main search another learned potential relaxed 40 starts. DFT relaxed 20 structures: the lowest of those and some sites picked for their strain or bonding, and at other charges its own lowest and some with a bond opened. The perfect crystal was searched likewise, with 10 in DFT.", "known_errors": "This kind of calculation missed its small check against measurements. In Si, r²SCAN binds neutral O 44% and neutral B 90% more strongly than measured, and neutral Au 53% more weakly, though measurements average over sites. A weaker check of sites, mostly against images of nitride alloys, passed with 9 of 10: in eight cases in GaN, AlN and diamond (four from one experiment) r²SCAN puts the solute on the observed side of the core, as its size alone would, and in GaN it picks the dislocation that gathers more Al, but not the one that gathers more Mg. Binding energies in other hosts, and the charge levels, are unchecked. In 15 repeats, a cell with 1.8 times the atoms changed r²SCAN's binding by 0.025 eV (3%) on average, and by up to 0.08 eV (20%) for a charged dopant in GaAs. In 5, a longer line changed it by 0.016 eV (1%) on average. In 29 random cases, two searches from different seeds, one twice as wide and neither with exchanges of atoms, gave main values within 0.05 eV in 25. For a vacancy and an interstitial in SiC they differed by 0.6 and 0.7 eV (19 and 66%). In 6 cases the energy at some charge differed by over 0.1 eV, so the other charges and the levels are less sure. On 67 bindings in 14 semiconductors, r²SCAN in VASP differed by 0.024 eV (2%) on average, and at most by 0.18 eV (43%), for Cu in InP. That leaves out five in which VASP ended in another spin state, and those in which it gave no value. In 58 tests of r²SCAN, PBEsol and RPBE on small cells, these settings gave forces within 0.5% of those at 600 eV with the default cores.", "charge": {"at_the_core": -1, "in_the_perfect_crystal": -1}, "binding_energy_eV": {"r²SCAN": 0.89, "HSE06": 0.88, "dielectric-dependent r²SCAN hybrid": 0.91}, "agreement": "All find attraction. They span 0.03 eV, or 3% of their mean size.", "by_charge": {"+3": {"r²SCAN at the core": "3 C at 1.56–1.79 Å, 0.0 μB, but not stable while the clean core is neutral, so the core itself may hold these carriers", "r²SCAN in the perfect crystal": "leaves holes in a band"}, "+2": {"r²SCAN at the core": "3 C at 1.56–1.79 Å, 1.0 μB, but not stable while the clean core is neutral, so the core itself may hold these carriers", "r²SCAN in the perfect crystal": "not calculated"}, "+1": {"r²SCAN at the core": "2 C + 2 Si at 1.70–2.12 Å, 0.0 μB", "r²SCAN in the perfect crystal": "4 Si at 1.92–1.99 Å, 2.0 μB", "binding_eV": {"r²SCAN": 1.89, "HSE06": 2.34}}, "0": {"r²SCAN at the core": "1 C + 3 Si at 1.71–2.12 Å, 1.0 μB", "r²SCAN in the perfect crystal": "4 Si at 1.92–1.99 Å, 1.0 μB", "binding_eV": {"r²SCAN": 1.46, "HSE06": 1.52}}, "−1": {"r²SCAN at the core": "1 C + 3 Si at 1.79–1.98 Å, 0.0 μB", "r²SCAN in the perfect crystal": "4 Si at 1.91 Å, 0.0 μB", "binding_eV": {"r²SCAN": 0.89, "HSE06": 0.88}}}, "charge_levels": {"about": "Transitions between the charges that count, in eV above the perfect crystal's valence edge, so with no shallow, hydrogen-like ones. HSE06 has only the charges that r²SCAN makes stable in or near its gap, at the core or in the crystal. The core's are given only within the window in which the clean core stays neutral, as judged by the clean array's bands and by opening a bond to trap two carriers. Here it's narrowed by a deeper trap, which separate runs found by relaxing a guest's charged form without the guest.", "r²SCAN": {"crystal's_gap": 2.61, "in_the_perfect_crystal": {"0/−1": 0.35}, "window": [0.44, 1.7], "at_the_core": {"0/−1": 0.92}, "binding_eV_with_the_Fermi_level_at_the_window's_ends": [1.37, 0.89]}, "HSE06": {"crystal's_gap": 3.14, "in_the_perfect_crystal": {"+1/0": 0.01, "0/−1": 0.59}, "window": [0.46, 2.39], "at_the_core": {"+1/0": 0.83, "0/−1": 1.23}, "binding_eV_with_the_Fermi_level_at_the_window's_ends": [1.89, 0.88]}}, "by_place": {"about": "r²SCAN's binding at each unlike place that it relaxed, with the charge −1 there and in the perfect crystal. The crystal has hexagonal and cubic sites, and the reference is the lower, so a place of the other sort includes their difference.", "columns": ["x from the core's middle (Å)", "y", "the clean site's volume (% over the crystal's)", "nearest atoms", "binding (eV)"], "rows": [[0.0, -0.5, -4.3, "1 C + 3 Si at 1.79–1.98 Å", 0.89], [0.0, -0.5, -3.6, "1 C + 3 Si at 1.81–1.98 Å", 0.86], [1.3, 2.1, 6.9, "4 Si at 1.94–1.96 Å", 0.43], [-8.5, 9.8, -0.5, "4 Si at 1.91 Å", 0.04, "between the dislocations"], [2.6, -0.4, -5.3, "4 Si at 1.85–1.93 Å", -0.33]]}, "structures_in_r²SCAN": {"about": "Of the main states. Atoms are given in Å from the guest, with z along the line, and at the core y normal to (0001). The crystal's nearest neighbours are 1.89 Å apart. A Löwdin charge depends on its basis, and suits only a comparison of the two places.", "clean_core": {"period_ang": 6.16, "in_6.16_ang_of_line": {"rings_of_3_4_5_or_7_atoms": {"5": 3}, "atoms_without_their_four_usual_neighbours": {"C bonded to 1 C and 3 Si": 2}}, "shortest_and_longest_bonds_ang": {"Si–C": [1.81, 1.98], "C–C": [1.74, 1.74]}, "least_and_greatest_bond_angle_deg": [89, 128]}, "at_the_core": {"ang_from_the_core's_middle": 0.5, "side": "the extra half-plane's (compressed)", "clean_site's_Voronoi_volume_percent_over_the_crystal's": -4.3, "clean_site's_neighbours": {"C": 1, "Si": 3}, "electron's_potential_energy_at_the_clean_site_over_the_far_atoms'_eV": -0.56, "nearest_atoms": "1 C + 3 Si at 1.79–1.98 Å", "ang_off_its_site": 0.08, "host_atoms_that_moved_over_0.3_bonds": 0, "Lowdin_charge_e": -0.78, "moment_added_to_the_cell_muB": 0.0, "charge_correction_eV": 0.07, "atoms": ["B 0.00 0.00 0.00", "C 0.02 -0.01 -1.79", "Si 1.68 0.76 0.37", "Si 0.02 -1.83 0.67", "Si -1.56 0.75 0.95", "Si -1.61 0.74 -1.99", "C -2.62 0.13 -0.54", "C 0.95 -2.54 -0.82", "C 2.65 0.13 -1.10", "Si 0.02 -1.82 -2.24", "C 1.44 2.67 0.13", "Si 1.58 0.74 -2.56", "C -1.75 -2.45 0.87", "Si -2.61 -1.76 -0.62", "C 2.48 0.14 2.03", "Si -0.42 3.21 -0.13", "C -1.40 2.64 1.34", "Si 2.64 -1.76 -0.95", "C 0.85 -2.36 2.28"]}, "in_the_perfect_crystal": {"nearest_atoms": "4 Si at 1.91 Å", "ang_off_its_site": 0.01, "host_atoms_that_moved_over_0.3_bonds": 0, "Lowdin_charge_e": -1.15, "moment_added_to_the_cell_muB": 0.0, "charge_correction_eV": 0.07, "atoms": ["B 0.00 0.00 0.00", "Si -0.90 0.63 -1.56", "Si -0.90 0.63 1.56", "Si 1.80 0.63 0.00", "Si 0.00 -1.91 0.00", "C 0.00 0.00 -3.11", "C 0.00 0.00 3.11", "C 2.70 0.00 1.55", "C 2.70 0.00 -1.55", "C -2.69 0.00 -1.56", "C -2.69 0.00 1.56", "C 0.90 -2.55 -1.55", "C 0.90 -2.55 1.55", "C -1.79 -2.54 0.00", "C -0.90 2.55 -1.56", "C -0.90 2.55 1.56", "C 1.80 2.55 0.00", "Si 0.00 3.12 0.00"]}}, "run_times": ["r²SCAN relaxation of the host alone in the dipole's cell, with a search for lower electronic states, in our DFT code (896 atoms): 552 s on 32 vCPUs (AMD EPYC).", "a search of a defect's sites and shapes, with the learned potential PET-MAD, 2 runs (896 atoms): 316 to 467 s each on 16 vCPUs (AMD EPYC).", "r²SCAN relaxation of the defect in the dipole's cell, with a search for lower electronic states, in our DFT code, 13 runs (896 atoms): 585 to 2,204 s each on 32 vCPUs (AMD EPYC).", "relaxations with a learned potential, and not DFT, 9 runs (896 atoms): 8 to 19 s each on one shared H100.", "r²SCAN relaxation of the defect in the dipole's cell, with a search for lower electronic states, in our DFT code, 7 runs (896 atoms): 37 to 244 s each on one H100.", "r²SCAN relaxation of the host after the guest has left, in the dipole's cell, with a search for lower electronic states, in our DFT code, 5 runs (896 atoms): 37 to 52 s each on one H100.", "HSE06 single point of the defect in the dipole's cell, with a search for lower electronic states, in our DFT code, 2 runs (896 atoms): 66 to 70 s each on one H100.", "HSE06 single point of the host alone in the dipole's cell, with a search for lower electronic states, in our DFT code (896 atoms): 57 s on one H200.", "HSE06 single point of the defect in the dipole's cell, with a search for lower electronic states, in our DFT code, 2 runs (896 atoms): 55 to 65 s each on one H200.", "r²SCAN relaxation of carriers that the clean core traps, in the dipole's cell, with a search for lower electronic states, in our DFT code, 2 runs (896 atoms): 652 to 792 s each on 32 vCPUs (AMD EPYC).", "HSE06 single point of carriers that the clean core traps, in the dipole's cell, with a search for lower electronic states, in our DFT code (896 atoms): 57 s on one H200.", "dielectric-dependent r²SCAN hybrid single point of the defect in the dipole's cell, with a search for lower electronic states, in our DFT code (896 atoms): 87 s on one H200.", "dielectric-dependent r²SCAN hybrid single point of the host alone in the dipole's cell, with a search for lower electronic states, in our DFT code (896 atoms): 78 s on one H200.", "r²SCAN relaxation of the host alone in the perfect supercell, with a search for lower electronic states, in our DFT code (896 atoms): 455 s on 32 vCPUs (AMD EPYC).", "r²SCAN relaxation of the defect in the perfect supercell, with a search for lower electronic states, in our DFT code, 8 runs (896 atoms): 680 to 6,007 s each on 32 vCPUs (AMD EPYC).", "r²SCAN relaxation of the defect in the perfect supercell, with a search for lower electronic states, in our DFT code, 2 runs (896 atoms): 106 to 205 s each on one H100.", "HSE06 single point of the defect in the perfect supercell, with a search for lower electronic states, in our DFT code, 3 runs (896 atoms): 59 to 184 s each on one H200.", "HSE06 single point of the host alone in the perfect supercell, with a search for lower electronic states, in our DFT code (896 atoms): 61 s on one H200.", "dielectric-dependent r²SCAN hybrid single point of the defect in the perfect supercell, with a search for lower electronic states, in our DFT code (896 atoms): 90 s on one H100.", "dielectric-dependent r²SCAN hybrid single point of the host alone in the perfect supercell, with a search for lower electronic states, in our DFT code (896 atoms): 88 s on one H100."]}